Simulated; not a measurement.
{"formula": "YSc2Ga6", "space_group": "P6/mmm", "property": "orbital make-up of the electronic states", "method": {"name": "r²SCAN, with Löwdin's projections of the states", "program": "our DFT code", "known_error": "In our tests on 61 crystals, our DFT code and VASP agreed within 0.05 eV on a centre and 1 point on a share nine times in ten, but another choice of orbitals often changes a share by 10 to 60% of itself, and typically moves a centre by 0.1 eV, or by 0.3 for an early metal's d and 0.7 for a metal's p."}, "notes": ["Our DFT code projects the states on free atoms' orbitals, made orthogonal by Löwdin's method, and our own script averages over energy, so counts and shares are approximate.", "A shell's centre is the mean energy of the middle 80% of its filled states, over all its element's atoms, and its marks are the means around their 10% and 90% points. Its count includes its share of the bonds, so a formally empty shell has one too.", "Energies are from the Fermi level, and states are counted down to −17 eV. A shell may have gaps between its marks, so its centre is a mean and needn't be a level. Weight in a distant band can pull a mark far out, and the centre too.", "Densities of states are of both spins, and are converged to about 5%, except beside narrow peaks and in dips. Those at the Fermi level are averaged over about 0.1 eV, so beside a steep edge they take in its tail.", "The rest of the states lies in shells that aren't named, such as most elements' outer s, or in no orbital, as between the atoms. Most metals' empty p shells aren't projected on, so their neighbours' counts and shares take in part of that weight.", "The d shells of Y and Sc are wide enough to take in part of the neighbours' states, so their weight in the filled states and at the Fermi level can be too high."], "values": {"filled_shells": {"Y 4d": {"electrons_per_atom": 2.3, "centre_eV": -2.56, "lower_mark_eV": -7.5, "upper_mark_eV": -0.4}, "Sc 3d": {"electrons_per_atom": 1.9, "centre_eV": -1.79, "lower_mark_eV": -6.1, "upper_mark_eV": -0.3}, "Ga 4s": {"electrons_per_atom": 1.0, "centre_eV": -7.54, "lower_mark_eV": -10.0, "upper_mark_eV": -3.6}, "Ga 4p": {"electrons_per_atom": 2.3, "centre_eV": -3.47, "lower_mark_eV": -8.0, "upper_mark_eV": -0.9}}, "states_at_the_fermi_level_per_eV_per_atom": 0.36, "mean_states_per_eV_per_atom_in_ranges_from_the_fermi_level": {"−1.5 to 0 eV": 0.42, "−0.3 to 0 eV": 0.38, "0 to 0.3 eV": 0.39, "0 to 1.5 eV": 0.42}, "shares_at_the_fermi_level_percent": {"Sc 3d": 43, "Ga 4p": 33, "Y 4d": 17, "Ga 4s": 4, "the rest": 3}, "states_at_the_fermi_level_per_eV_per_atom_of_its_element": {"Y 4d": 0.54, "Sc 3d": 0.7, "Ga 4s": 0.02, "Ga 4p": 0.18}}, "structure": {"cell": {"a": 7.375, "c": 3.54}, "sites": [["Y", "1a", 0, 0, 0], ["Sc", "2c", "1/3", "2/3", 0], ["Ga", "6k", 0.3364, 0, 0.5]], "relaxed_in": "r²SCAN", "starting_structure": "a calculated one from the Alexandria database"}, "ground_state": {"method": "r²SCAN", "program": "our DFT code", "energy_above_hull_meV_per_atom": 45, "magnetic_order": "none"}, "notes_on_the_results": {"notes": ["Within 1.5 eV of the Fermi level the density of states, per eV and atom and averaged over about 0.1 eV, is highest (0.70) at the upper end of that range. Within 1.5 eV of the Fermi level it is lowest (0.28) at +0.90 eV."]}, "run_times": {"this_property": ["Our DFT code, r²SCAN single point with density of states (9 atoms, 360 k-points, 2,299-point k-mesh for the density of states): 14 s on 16 vCPUs (AMD EPYC)."]}}